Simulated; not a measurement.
{"material": "amorphous Pb₅₀Ta₅₀ oxide", "nominal_atomic_percent": {"O": 63.64, "Pb": 18.18, "Ta": 18.18}, "how_its_cells_were_made": "The learned potential PET-MAD-S 1.6 cooled 6 melts of about 99 atoms (starting temperature 4300 to 4500 K) at 94 to 99 K/ps, with its pressure corrected to DFT's, to 45% of their starting temperature, and then to 300 K in a few ps. VASP, in r²SCAN+rVV10 without spin, then relaxed each glass's atoms and volume at 0 K. Springs kept the hot anions from pairing. So fast a quench leaves more disorder than a real glass has, and the composition may really crystallise or unmix.", "cell": "Number 4 of 6. One cell's values scatter about the glass's.", "atoms_in_the_cell": {"O": 63, "Pb": 18, "Ta": 18}, "structure": {"method": "A learned potential's quench, last relaxed in r²SCAN+rVV10 by our DFT code.", "cubic_cell_side_angstrom": 11.747, "positions_angstrom": {"O": [[3.26, 3.18, 1.41], [9.3, 7.38, 11.69], [3.8, 8.42, 2.12], [11.62, 6.03, 10.41], [4.52, 5.65, 2.42], [11.06, 5.46, 1.31], [6.69, 8.11, 10.96], [3.28, 9.5, 4.62], [1.88, 10.46, 1.01], [5.19, 0.63, 4.62], [0.81, 8.21, 9.05], [8.84, 5.73, 9.85], [8.29, 4.76, 0.78], [2.82, 2.51, 4.23], [2.32, 5.42, 9.55], [8.13, 2.44, 4.9], [0.12, 5.38, 5.14], [10.75, 7.13, 3.5], [9.64, 4.47, 3.66], [5.07, 5.31, 10.88], [0.91, 8.41, 5.43], [10.98, 6.86, 7.43], [2.8, 2.41, 7.2], [11.2, 10.21, 10.89], [5.52, 9.85, 8.85], [4.7, 10.87, 6.76], [0.92, 10.48, 3.58], [11.69, 4.54, 8.08], [8.92, 5.6, 6.41], [5.17, 1.01, 0.78], [3.17, 9.58, 10.17], [10.27, 9.44, 5.25], [1.3, 1.46, 1.86], [4.84, 4.98, 7.89], [10.44, 3.13, 6.04], [9.19, 8.92, 9.18], [3.92, 2.85, 9.89], [6.28, 2.19, 3.04], [3.68, 11.43, 2.74], [4.66, 7.7, 6.34], [9.53, 1.73, 2.41], [6.41, 1.43, 6.88], [7.07, 7.17, 8.42], [6.7, 10.94, 2.34], [10.3, 3.57, 11.17], [1.33, 2.06, 9.9], [7.53, 10.62, 6.63], [2.39, 6.43, 0.62], [7.5, 11.59, 9.33], [1.54, 5.01, 2.77], [4.4, 0.44, 9.02], [8.44, 10.24, 11.6], [10.27, 9.73, 2.56], [1.35, 8.14, 2.71], [11.74, 3.17, 3.44], [10.28, 0.78, 4.91], [2.67, 9.24, 7.33], [2.07, 6.53, 7.18], [5.37, 3.76, 5.37], [2.03, 11.61, 8.32], [10.28, 11.37, 8.39], [2.91, 6.67, 4.41], [9.88, 0.84, 10.89]], "Pb": [[1.18, 8.59, 11.32], [0.28, 9.86, 7.49], [8.39, 8.71, 1.52], [11.38, 11.52, 1.34], [6.23, 10.66, 11.15], [5.46, 4.07, 1.19], [10.96, 2.43, 9.39], [2.98, 0.17, 5.3], [9.05, 8.02, 6.81], [8.53, 2.29, 0.44], [5.03, 7.65, 9.46], [2.89, 0.91, 0.28], [5.49, 9.41, 5.11], [1.23, 4.67, 11.67], [6.35, 5.91, 6.45], [3.06, 4.3, 5.82], [9.25, 1.22, 6.99], [8.88, 10.9, 4.2]], "Ta": [[6.26, 2.21, 5.05], [5.47, 0.5, 2.54], [6.38, 11.44, 7.77], [11.55, 8.86, 3.9], [0.65, 6.38, 8.68], [2.81, 1.6, 8.81], [9.98, 2.51, 4.03], [3.0, 6.67, 2.38], [4.05, 4.67, 9.52], [8.2, 7.53, 9.98], [1.92, 3.0, 2.72], [9.65, 10.85, 10.12], [2.54, 9.8, 2.67], [10.66, 4.96, 6.5], [3.57, 10.37, 8.56], [11.26, 5.32, 3.23], [2.72, 7.78, 5.92], [9.7, 5.39, 11.58]]}}, "density": {"method": "The volume that VASP's r²SCAN+rVV10 gave after the learned potential's quench.", "known_error": "It was 4% from the measured density (root mean square) in 45 oxide glasses and dense films.", "g_per_cm3": 8.19}, "thermal_conductivity": {"method": "Calculated by the harmonic theory of Allen and Feldman, in r²SCAN+rVV10 without spin, by our plane-wave PAW DFT code. That relaxed the cell's atoms again at its volume, to 0.003 eV/Å, and found its force constants by perturbation theory, at 500 eV and Γ. They were interpolated to 4×4×4 wavevectors, with the long-ranged forces of the Born charges. A mode's diffusivity sums its couplings to the others by the heat flux, and we gave that sum's delta function a Gaussian's standard deviation of 0.84 meV, which is four spacings of the lower half of the modes. The modes have Bose–Einstein statistics, and the structure is frozen at every temperature. Anharmonicity, the long free paths of sound waves, any electrons' heat and a film's interfaces are left out.", "known_error": "It usually reads low, and it failed its check on films. For about 55 bulk oxide glasses at room temperature, it gave a median 0.8 of the measured value, and 0.65 to 1.1 for eight in ten. About a quarter of those were measured as diffusivities, which we multiplied by our own heat capacities. For 19 oxide and nitride films the median was 0.8 too, but that range was 0.5 to 1.6, and it predicted the changes between one laboratory's films no better than assuming none. In–Zn and In–Ga–Zn oxides read 0.45 to 0.75, and no oxide of Hf or Zr could be checked. Other temperatures are nearly unchecked, and the cold values can be much lower still, as Si₃N₄'s was at 100 K.", "cautions": ["Some of these results are doubtful; see the notes after them."], "at_300_k_w_per_m_k": 0.476, "along_x_y_and_z_at_300_k_w_per_m_k": [0.422, 0.527, 0.479], "by_temperature_w_per_m_k": {"100 K": 0.267, "150 K": 0.346, "200 K": 0.404, "250 K": 0.446, "300 K": 0.476, "400 K": 0.515, "500 K": 0.537, "600 K": 0.55}, "notes_on_the_results": {"cautions": ["In this cell, some interpolated modes away from Γ are imaginary, and are left out."]}}, "dielectric_response": {"method": "Perturbation theory in r²SCAN+rVV10 by our DFT code, on a shifted 2×2×2 mesh, with the ions' part from the harmonic modes at Γ. One soft mode can dominate that part in a cell.", "known_error": "These weren't themselves checked against measurements. In 356 oxide cells both constants were a median 2% above those of a method in VASP, whose static constant erred by about 25% against measured oxides. That one was 1.6 to 1.8 times too high for five of nine films with much La or Zr, and only 0.4 to 0.6 of the four highest measured constants, those of Nb₂O₅, SrTa₂O₆, LaLuO₃ and a bismuth borate.", "electronic_dielectric_constant": 4.58, "static_dielectric_constant": 25.4, "mean_born_charges_e": {"O": -2.57, "Pb": 3.21, "Ta": 5.78}}, "run_times": ["r²SCAN+rVV10 relaxation, perturbation theory with a field and Allen–Feldman sums in our DFT code (99 atoms): 800 s on 16 vCPUs (AMD EPYC)."]}